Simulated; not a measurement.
{"formula": "Ta2Ni3Ga", "space_group": "P6_3/mmc", "property": "optical response and colour of a metal", "method": {"name": "r²SCAN", "program": "dft", "known_error": "In our tests on 21 metals, its reflectance near 633 nm missed the measured one by 4 percentage points in the median, but by 19 to 28 in copper, TiN and AuAl₂, and in an earlier test by 38 in VN."}, "notes": ["The spectrum is that of independent particles, without local fields or spin–orbit coupling. The free electrons' damping isn't calculated, but taken as 0.1 eV. The transitions between bands are smeared by 0.1 eV, and their lifetimes, which would smooth peaks and dips, are left out.", "A reflectance is a flat surface's at normal incidence, and the colour is that of its mirror reflection in daylight. They and ε are means over polarisations. The film is free-standing and has that mean ε, and the sunlight is AM1.5G. The sphere is far smaller than the wavelength, and a value for a range is a mean over photon energy.", "These are the figures of the magnetic order that is given, and can change much with that order. The plasma energy and colour can be far off if the moments are false.", "The lowest plasmon is taken as the first energy at which ε₁ rises through zero with an ε₂ under 2, or under 5 if that zero is sharp. The strongest peak of energy loss can lie far higher. Over 8 eV ε₁ often grazes zero, so the plasmon can be many eV wide, and another zero could have counted. Its energy hasn't been tested against measurement.", "The remaining notes are on the crystal's structure and ground state.", "The magnetic orders were compared without spin–orbit coupling, which is strong on Ta, and can change which is lowest."], "caution": "The crystal's structure or ground state is in some doubt; see the notes after the results.", "values": {"unscreened_plasma_energy_of_free_electrons_eV": 3.22, "least_unscreened_plasma_energy_over_polarisations_eV": 3.0, "polarisation_of_plasmon_and_onset": "along c", "lowest_plasmon_eV": 8.33, "interband_onset_eV": null, "reflectance_percent": {"450 nm": 58, "550 nm": 57, "633 nm": 55, "650 nm": 55}, "permittivity_at_633_nm": {"ε1": 1.0, "ε2": 24}, "interband_ε2": {"0.5 eV": 62, "0.75 eV": 59, "1 eV": 50, "1.25 eV": 43, "1.5 eV": 32, "2 eV": 24, "3 eV": 14, "5 eV": 8.5}, "colour_CIELAB": {"L*": 80, "a*": 0, "b*": -1, "C*": 1}, "sunlight_absorbed_by_an_opaque_piece_percent": 39, "daylight_through_a_10_nm_film_percent": 19, "width_of_hyperbolic_range_eV": 0.0, "absorption_of_a_small_sphere_in_water_um2_per_um3": {"400 to 700 nm": 13, "700 to 1350 nm": 4.2}, "mean_interband_ε2_from_800_to_2500_nm": 49}, "structure": {"cell": {"a": 4.866, "c": 7.732}, "sites": [["Ta", "4f", "1/3", "2/3", 0.0634], ["Ni", "6h", 0.829, 0.658, 0.25], ["Ga", "2a", 0, 0, 0]], "relaxed_in": "r²SCAN", "starting_structure": "a calculated one from the Materials Project"}, "ground_state": {"method": "r²SCAN", "program": "dft", "energy_above_hull_meV_per_atom": 32, "magnetic_order": "ferromagnetic"}, "notes_on_the_results": {"notes": ["The free electrons' plasma energy is 3.22 eV (3.0 across c and 3.6 along c). The plasmon is given for light polarised along c, where the crystal conducts best. That polarisation's ε₁ first rises through zero at 1.78 eV, but with an ε₂ of 16 that is too damped to count as a plasmon. The lowest zero that is sharp, or has little loss, is the plasmon at 8.33 eV.", "For light polarised along c, the ε₂ of the transitions between bands is already over 1 at 0.3 eV, the lowest energy that is looked at, so no onset is given. A clear window, in which it stays under 1 just above the plasmon, is looked for only where the plasmon lies under 5 eV.", "At 633 nm, by axis, ε is −1.2 + 27i across c and 5.5 + 18i along c. Depending on the polarisation, it reflects 59% across c and 48% along c, a contrast of 12 points by the unrounded values.", "The absorption of a small sphere of it in water has no strong, clear peak between 0.5 and 5 eV, but rises to 59 μm² per μm³ by 5 eV. The sphere's plasmon needs ε₁ near −3.5 and a small ε₂.", "From 1.78 eV to 2.66 eV, ε₁ is negative for one polarisation and positive for another, and that is the widest of several such stretches. But to count as hyperbolic it has to be larger in size than ε₂ in both, and no such range is 0.05 eV wide. Within that stretch it comes nearest at 2.36 eV, where ε is −4.5 + 21i across c and 5.6 + 23i along c.", "The remaining notes are on the crystal's structure and ground state.", "DFT often gives a metal weak moments that the real one lacks, so this one's may not be real."]}, "run_times": {"this_property": ["r²SCAN single point with independent-particle optics (12 atoms, 700 k-points, 200 bands, k·p interpolation between the k-points, spin-polarised): 83 s on 16 vCPUs (AMD EPYC)."]}}